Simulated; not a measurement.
{"formula": "Y2Zn7Al", "space_group": "P-4m2", "property": "Bader charges", "method": {"name": "r²SCAN, with Bader's analysis of the density", "program": "our DFT code", "known_error": "In our tests on over 100 crystals, our DFT code's and VASP's mean charges of an element differed by 0.01 e in the median, and by about 0.3 e at most, in perchlorates, where our DFT code's match a calculation with all the electrons."}, "notes": ["Sites are numbered by element in the order of the structure's list, and are given only where an element's atoms differ by 0.05 e or more.", "A Bader charge is not an oxidation state: in a salt it's usually smaller, and in an alloy it also counts how the atoms share the space.", "Our own script averages the atoms' charges, and gives any maximum of the density on a bond between two like atoms of a non-metal or metalloid to those atoms.", "Electrons between the atoms, as in an electride, count as an atom's unless the density has a maximum there."], "values": {"mean_charges_e": {"Y": 1.69, "Zn": -0.61, "Al": 0.91}, "charges_of_unlike_sites_e": {"Zn1": -0.27, "Zn2": -0.27, "Zn3": -0.36, "Zn4": -1.12, "Zn5": -0.57}, "mean_basin_volumes_Å3": {"Y": 16.6, "Zn": 18.8, "Al": 13.0}}, "structure": {"cell": {"a": 4.09, "c": 10.631}, "sites": [["Y", "2g", 0, 0.5, 0.2482], ["Zn", "1a", 0, 0, 0], ["Zn", "1b", 0.5, 0.5, 0], ["Zn", "1c", 0.5, 0.5, 0.5], ["Zn", "2g", 0, 0.5, 0.6398], ["Zn", "2g", 0, 0.5, 0.8652], ["Al", "1d", 0, 0, 0.5]], "relaxed_in": "r²SCAN", "starting_structure": "a calculated one from the Alexandria database"}, "ground_state": {"method": "r²SCAN", "program": "our DFT code", "energy_above_hull_meV_per_atom": 5, "magnetic_order": "none"}, "run_times": {"this_property": ["Our DFT code, r²SCAN single point with Bader charges (10 atoms, 486 k-points): 40 s on 4 vCPUs (AMD EPYC)."]}}